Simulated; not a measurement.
{"formula": "RbMnPO4", "space_group": "P2_1", "property": "Bader charges", "method": {"name": "r²SCAN+U (U = 1.7 eV on Mn), with Bader's analysis of the density", "program": "our DFT code", "known_error": "In our tests on over 100 crystals, our DFT code's and VASP's mean charges of an element differed by 0.01 e in the median, and by about 0.3 e at most, in perchlorates, where our DFT code's match a calculation with all the electrons."}, "notes": ["A Bader charge is not an oxidation state: in a salt it's usually smaller, and in an alloy it also counts how the atoms share the space.", "Our own script averages the atoms' charges, and gives any maximum of the density on a bond between two like atoms of a non-metal or metalloid to those atoms.", "The remaining notes are on the crystal's structure and ground state.", "In our tests on oxides of divalent Mn or Ni, the gap in r²SCAN with a U was mostly too narrow, by up to 1.8 eV.", "r²SCAN+U can choose the wrong magnetic order, or give one to a crystal that really has none."], "caution": "The crystal's structure or ground state is in some doubt; see the notes after the results.", "values": {"mean_charges_e": {"Rb": 0.89, "Mn": 1.54, "P": 3.86, "O": -1.57}, "mean_basin_volumes_Å3": {"Rb": 26.6, "Mn": 12.3, "P": 2.8, "O": 17.3}}, "structure": {"cell": {"a": 8.991, "b": 5.451, "c": 9.14, "beta": 90.56}, "sites": [["Rb", "2a", 0.0094, 0, 0.2012], ["Rb", "2a", 0.4891, 0.4584, 0.6907], ["Mn", "2a", 0.1612, 0.015, 0.5686], ["Mn", "2a", 0.3265, 0.4534, 0.091], ["P", "2a", 0.2048, 0.4731, 0.4236], ["P", "2a", 0.3014, 0.9554, 0.8993], ["O", "2a", 0.0518, 0.3884, 0.4848], ["O", "2a", 0.1884, 0.0631, 0.7889], ["O", "2a", 0.1879, 0.5337, 0.2598], ["O", "2a", 0.2652, 0.6962, 0.5073], ["O", "2a", 0.2675, 0.6801, 0.9231], ["O", "2a", 0.2867, 0.0913, 0.047], ["O", "2a", 0.3067, 0.2497, 0.4505], ["O", "2a", 0.4599, -0.0139, 0.8391]], "relaxed_in": "r²SCAN+U (U = 1.7 eV on Mn)", "starting_structure": "a calculated one from the Materials Project"}, "ground_state": {"method": "r²SCAN+U", "program": "our DFT code", "energy_above_hull_meV_per_atom": 0, "magnetic_order": "antiferromagnetic"}, "notes_on_the_results": {"notes": ["The remaining notes are on the crystal's structure and ground state.", "In rougher runs, whose k-points may differ, another magnetic order has nearly the lowest one's energy, and a gap in r²SCAN+U that is about 0.3 eV narrower."]}, "run_times": {"this_property": ["Our DFT code, r²SCAN+U single point with Bader charges (28 atoms, 90 k-points, spin-polarised): 2.0 min on 16 vCPUs (AMD EPYC)."]}}